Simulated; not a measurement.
{"formula": "Ba3UN4", "space_group": "Fmm2", "property": "band gap", "method": {"name": "HSE06, without phonons or spin–orbit coupling, but for the values that name the coupling", "program": "dft", "known_error": "In our three tests on gaps that end in an empty f level, HSE06 without spin–orbit coupling lay 0 to 1.1 eV above the measured optical gap."}, "notes": ["The change that spin–orbit coupling makes to the gap is from HSE06 made self-consistent with it.", "The remaining notes are on the crystal's structure and ground state.", "In our tests against measurement, r²SCAN bound U₂N₃ too strongly, by 0.12 to 0.15 eV per atom, though it had UN's formation energy right."], "values": {"band_gap_eV": 1.82, "gap_type": "direct", "valence_top_at": "Γ", "conduction_bottom_at": "Γ", "least_direct_gap_eV": 1.82, "band_gap_with_spin_orbit_eV": 1.73, "least_direct_gap_with_spin_orbit_eV": 1.73}, "structure": {"cell": {"a": 7.815, "b": 11.07, "c": 7.71}, "sites": [["Ba", "4a", 0, 0, 0], ["Ba", "8b", 0.25, 0.25, 0.2463], ["U", "4a", 0, 0, 0.5157], ["N", "8c", 0, 0.1817, 0.4914], ["N", "8d", 0.2028, 0, 0.6999]], "relaxed_in": "r²SCAN", "starting_structure": "a calculated one, made by putting other elements into a structure from the Materials Project or the Crystallography Open Database and relaxing it with the learned potential PET-OMat"}, "ground_state": {"method": "r²SCAN", "program": "dft", "energy_above_hull_meV_per_atom": 0, "band_gap_eV": 0.86, "band_gap_with_spin_orbit_eV": 0.7, "magnetic_order": "none"}, "run_times": {"this_property": ["HSE06 single point with band energies, 2 runs (8 atoms): 25 s (3×3×3 k-mesh, bands at 1 k-point) and 3.7 min (5×5×5 k-mesh, bands at 9 k-points) on 16 vCPUs (AMD EPYC).", "HSE06+SOC single point with band energies (8 atoms, 3×3×3 k-mesh, bands at 1 k-point): 99 s on 16 vCPUs (AMD EPYC).", "Together these used 92 vCPU-minutes."]}}